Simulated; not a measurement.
{"formula": "CsTl(SO4)2", "space_group": "P-3", "property": "refractive index and optical absorption", "method": {"name": "r²SCAN by independent particles, moved to HSE06's gap, without excitons, local fields, phonons or spin–orbit coupling", "program": "dft", "known_error": "In our tests on 54 crystals with direct gaps over 1.2 eV, it missed the refractive index measured below the gap by 3% on average, while Abbe numbers were about a quarter too high, and absorption near the edge was often only half the measured."}, "notes": ["If p, d or f levels of Tl form a band edge, spin–orbit coupling mixes them, which can brighten a weak or forbidden transition, though not one that parity forbids.", "Coordinates of k are in the reciprocal axes of the conventional cell.", "The remaining notes are on the crystal's structure and ground state.", "The gap in r²SCAN is typically 20 to 30% too narrow, by our tests."], "structure": {"cell": {"a": 5.01, "c": 9.06}, "sites": [["Cs", "1a", 0, 0, 0], ["Tl", "1b", 0, 0, 0.5], ["S", "2d", "1/3", "2/3", 0.2943], ["O", "2d", "1/3", "2/3", 0.1339], ["O", "6g", 0.0583, 0.3806, 0.3497]], "relaxed_in": "r²SCAN", "starting_structure": "a calculated one, made by putting other elements into a structure from the Materials Project or the Crystallography Open Database and relaxing it with the learned potential PET-OMat"}, "values": {"refractive_index_at_long_wavelengths": 1.68, "electronic_permittivity": 2.81, "refractive_index_at_589_nm": 1.7, "refractive_index_at_589_nm_by_polarisation": {"across c": 1.69, "along c": 1.73}, "birefringence_at_long_wavelengths": 0.035, "birefringence_at_589_nm": 0.042, "abbe_number": 32, "onset_of_direct_absorption_at_1_per_μm_eV": 4.53, "onset_above_band_gap_eV": 0.21, "onset_of_direct_absorption_at_10_per_μm_eV": 4.74, "direct_absorption_at_589_nm_per_μm": 0, "efficiency_of_an_ideal_solar_cell_0.5_μm_thick_by_direct_absorption_percent": 0.0}, "ground_state": {"method": "r²SCAN", "program": "dft", "energy_above_hull_meV_per_atom": 0, "magnetic_order": "none"}, "notes_on_the_results": {"notes": ["Every transition is moved up by 1.18 eV, which makes the least direct gap 4.43 eV, as in HSE06. The band gap in HSE06 is 4.32 eV, and without phonons nothing is absorbed between the two.", "The transition across r²SCAN's least direct gap, at a point near k = (0, 0, 0.3), is weak: its Kane energy 2|p|²/m is 0.02 eV, as a mean over polarisations (0.03 across c and 0.00 along c). That is summed over the 2 transitions within about 0.03 eV of the lowest. The first transition at that point whose mean Kane energy is 1 eV or more lies 1.94 eV higher.", "The polarisations' onsets lie close together: their spread, from where one reaches 1 per μm to where all do, is 0.08 eV.", "Up to 11 eV, the mean ε₂, smoothed by 0.1 eV, has peaks of 3.5 at 4.9 eV, 2.0 at 6.6 eV and 1.5 at 7.8 eV.", "The onsets share the error of HSE06's gap. In our tests on crystals other than halides to which it gave 4 to 6 eV, HSE06 missed 14 measured band gaps by 0.4 eV on average, nearly always too narrow, and 28 edges of absorption by as much, either way."]}, "run_times": {"this_property": ["HSE06 single point with band energies (12 atoms, 32 k-points, bands at 2 k-points): 17 s on 16 vCPUs (Intel Xeon).", "r²SCAN single point with independent-particle optics (12 atoms, 96 k-points, 82 bands, k·p interpolation between the k-points): 48 s on 4 vCPUs (Intel Xeon).", "r²SCAN single point with independent-particle optics (12 atoms, 96 k-points, 1 k-point for the optics, 21 empty bands): 12 s on 4 vCPUs (Intel Xeon).", "Together these used 8.5 vCPU-minutes."]}}